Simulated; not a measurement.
{"formula": "TiNb4C4", "space_group": "I4/m", "property": "relaxed structure and formation energy", "method": {"name": "r²SCAN", "program": "dft", "known_error": "On alloys and other crystals with few anions or none in our tests, it missed measured formation enthalpies by 0.05 eV per atom and volumes by 1.5% on average. Its competing phases and elements may have used one too. Put on one zero, their energies agreed within 0.13 meV per atom in nine of ten, but about one magnetic run in fifty ended in another state."}, "notes": ["A learned potential took the relaxation's first steps, and DFT finished it. No distortion of lower symmetry was looked for, except any that an order of spins or orbitals brings, so the crystal may be unstable against one.", "The hull is built from a list of measured and predicted phases of these elements, in the same method. Most of those were relaxed by a learned potential and then loosely by DFT, which in a few left the potential's cell as it was.", "In our tests the cohesive energies of 22 transition metals missed by 0.4 eV per atom on average, and a compound carries its elements' errors in proportion.", "The states at the Fermi level are averaged over about 0.1 eV.", "The formation energy is relative to ω-Ti (lower in r²SCAN than its usual form), bcc Nb and graphite.", "Our list of phases has no other structure of this formula, so none was compared."], "caution": "Some of these results are doubtful; see the notes after them.", "values": {"formation_energy_eV_per_atom": -0.733, "energy_above_hull_meV_per_atom": 16, "cohesive_energy_eV_per_atom": 7.5, "band_gap_eV": 0.0, "states_at_fermi_level_per_eV_per_atom": 0.42, "unenhanced_sommerfeld_coefficient_mJ_per_K2_per_mol_of_atoms": 0.99, "density_g_per_cm3": 7.03, "volume_Å3_per_atom": 12.28, "magnetic_order": "antiferromagnetic", "kind_of_order_is_decided_in_this_method": false, "net_moment_μB_per_formula_unit": 0.0, "dimensions_of_bonding": 3, "is_polar": false, "nearest_neighbours_Å": {"Nb–C": 2.08, "Ti–C": 2.18}, "neighbours": {"Ti": "4 C at 2.18 Å and 12 Nb (4 at 3.01 and 8 at 3.25 Å)", "Nb": "5 C at 2.08 to 2.33 Å, 3 Ti (1 at 3.01 and 2 at 3.25 Å) and 9 Nb at 3.06 to 3.32 Å", "C": "5 Nb at 2.08 to 2.33 Å and 1 Ti at 2.18 Å"}, "lowest_mixture_of_other_formulas": [{"formula": "Nb6C5", "space_group": "C2/m", "share_of_atoms": 0.713, "formation_energy_eV_per_atom": -0.699, "structure_is_from": "the Materials Project"}, {"formula": "Ti6C5", "space_group": "C2/m", "share_of_atoms": 0.204, "formation_energy_eV_per_atom": -0.984, "structure_is_from": "Alexandria"}, {"formula": "Nb2C", "space_group": "Pnma", "share_of_atoms": 0.083, "formation_energy_eV_per_atom": -0.591, "structure_is_from": "the Materials Project"}], "energy_above_that_mixture_meV_per_atom": 16}, "structure": {"cell": {"a": 7.023, "c": 4.48}, "sites": [["Ti", "2a", 0, 0, 0], ["Nb", "8h", 0.1857, 0.3857, 0], ["C", "8h", 0.0967, 0.705, 0]], "relaxed_in": "r²SCAN", "before_relaxation": {"source": "a calculated one from the Alexandria database", "space_group": "I4/m", "cell": {"a": 7.058, "c": 4.499}, "sites": [["Ti", "2a", 0, 0, 0], ["Nb", "8h", 0.186, 0.3863, 0], ["C", "8h", 0.0972, 0.7053, 0]]}}, "notes_on_the_results": {"notes": ["The magnetic order is undecided, since the lowest states are too close to rank with confidence. DFT often gives a metal weak moments that the real one lacks, so this one's may not be real."]}, "run_times": {"relaxation_and_ground_state": ["The learned potential PET-MAD, first guess at the structure, which DFT may not use (9 atoms): 18 s on 4 vCPUs (AMD EPYC).", "r²SCAN single point, 7 runs: from 6 s (9 atoms, 96 k-points, spin-polarised) to 85 s (9 atoms, 864 k-points, spin-polarised) on 4 vCPUs, summing to 2.8 min.", "r²SCAN single point, 2 runs (18 atoms, spin-polarised): 12 s (432 k-points) and 47 s (180 k-points, light settings) on 16 vCPUs.", "r²SCAN relaxation (9 atoms, 360 k-points, spin-polarised, 6 steps): 53 s on 4 vCPUs (Intel Xeon Platinum 8259CL).", "r²SCAN relaxation (9 atoms, 864 k-points, spin-polarised, 3 steps): 14 s on 16 vCPUs (AMD EPYC).", "r²SCAN relaxation (18 atoms, 432 k-points, spin-polarised, 4 steps): 4 s on one H100 GPU.", "r²SCAN single point with band energies (18 atoms, 432 k-points, bands at 282 k-points, spin-polarised): 25 s on 16 vCPUs (AMD EPYC).", "Together these used 42 vCPU-minutes and 4 s of an H100."]}}